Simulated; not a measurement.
{"formula": "MnPtO4", "space_group": "I4_1md", "property": "band gap and magnetic moments under pressure", "method": {"name": "r²SCAN+U (U = 1.7 eV on Mn), from cells of slightly less and more volume with the shape and atoms relaxed, at 0 K", "program": "dft", "known_error": "In our tests of r²SCAN on nine mostly stiff crystals without moments, the gap's dE/d ln V was on average 1.0 eV from the measured one and its dE/dP 7 meV per GPa, though a soft crystal's error per GPa can be many times that, and those tests say nothing of a magnet's slopes."}, "notes": ["The slopes leave out spin–orbit coupling, which can change them.", "The remaining notes are on the crystal's structure and ground state.", "In our tests on oxides, the gap in r²SCAN with a U missed measured ones by 0.5 eV on average, and was about as often too wide as too narrow.", "r²SCAN+U can choose the wrong magnetic order, or give one to a crystal that really has none."], "caution": "Some of these results are doubtful; see the notes after them.", "structure": {"cell": {"a": 6.326, "c": 6.041}, "sites": [["Mn", "4a", 0, 0, 0], ["Pt", "4a", 0, 0, 0.4972], ["O", "8b", 0, 0.1896, 0.7584], ["O", "8b", 0, 0.1958, 0.2369]], "relaxed_in": "r²SCAN+U (U = 1.7 eV on Mn)", "starting_structure": "a calculated one from the Alexandria database"}, "values": {"gap_slope_with_pressure_meV_per_GPa": 17.7, "gap_slope_with_log_volume_eV": -4.45, "least_direct_gap_slope_with_log_volume_eV": -4.63, "log_moment_slope_with_log_volume": 0.62, "hydrostatic_bulk_modulus_GPa": 251}, "ground_state": {"method": "r²SCAN+U", "program": "dft", "energy_above_hull_meV_per_atom": 20, "band_gap_eV": 0.13, "band_gap_with_spin_orbit_eV": 0.14, "magnetic_order": "antiferromagnetic"}, "notes_on_the_results": {"notes": ["With 1% less and more volume (steps of 0.01 in ln V), and the shape and atoms relaxed, in the same magnetic order, the pressure changes by +2.57 and −2.44 GPa, which is a bulk modulus of 251 GPa. Each 1% of volume changes a by 0.39% and c by 0.21%.", "The r²SCAN+U gap changes by +45 meV when squeezed and by −44 meV when stretched, so dE/d ln V is −4.45 eV and dE/dP is 17.7 meV per GPa.", "The least direct gap changes by +47 meV when squeezed and by −46 meV when stretched, so its dE/d ln V is −4.63 eV and its dE/dP is 18.5 meV per GPa.", "The integral of the spin density's size, which is 0.54 μB per atom, changes by −0.61% when squeezed and by +0.64% when stretched, so d ln m/d ln V is 0.62.", "Its elastic constants didn't settle whether the structure is mechanically stable, and these results are for it with its symmetry kept."]}, "run_times": {"this_property": ["r²SCAN+U relaxation in a fixed cell, 7 runs (24 atoms, 144 k-points, spin-polarised): from 22 s (2 steps) to 84 s (6 steps) on 16 vCPUs, summing to 6.0 min.", "r²SCAN+U single point with band energies, 3 runs (24 atoms, 144 k-points, spin-polarised): from 46 s (bands at 146 k-points) to 75 s (bands at 244 k-points) on 16 vCPUs, summing to 3.2 min.", "Together these used 2.5 vCPU-hours."]}}